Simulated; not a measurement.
{"formula": "LaIr4In2Ge4", "space_group": "I-42m", "property": "Mössbauer parameters", "of": {"nucleus": "193Ir"}, "method": {"name": "r²SCAN", "program": "dft", "known_error": "These runs use's own PAW data, which differ from the ground state's."}, "notes": ["Spin–orbit coupling is left out, which can move the gradients at and beside Ir and In. In our tests it moved some heavy elements' by next to nothing, and Bi's in Bi₂Se₃ by over half."], "values": {"sites": {"Ir": {"isomer_shift_mm_per_s": -0.39, "quadrupole_splitting_mm_per_s": -1.95, "Vzz_1e21_V_per_m2": -12.6, "asymmetry": 0.09, "Vzz_axis": "at 21° to its shortest bond (to Ge)"}}}, "structure": {"cell": {"a": 6.959, "c": 8.717}, "sites": [["La", "2a", 0, 0, 0], ["Ir", "8i", 0.1665, 0.1665, 0.4], ["In", "4c", 0, 0.5, 0], ["Ge", "8i", 0.1782, 0.1782, 0.6909]], "relaxed_in": "r²SCAN", "starting_structure": "a calculated one, made by putting other elements into a structure from the Materials Project or the Crystallography Open Database and relaxing it with the learned potential PET-OMat"}, "ground_state": {"method": "r²SCAN", "program": "dft", "energy_above_hull_meV_per_atom": 0, "magnetic_order": "none"}, "notes_on_the_results": {"notes": ["The parameters are for atoms at rest. Velocities are for the γ ray of 73 keV. The splitting has the sign of eQVzz, for the ground level's tabulated quadrupole moment Q of +751 mb (Stone, IAEA, INDC(NDS)-0833, 2021).", "By Löwdin's projections in the DFT code, Ir's d orbitals hold 8.11 electrons, and dxy + dx²−y² − (dxz + dyz)/2 − dz² is +0.04, with z along the axis of Vzz. These counts move charge from anions to cations, so they compare only between sites with like neighbours, and to about 0.03 electron. A positive imbalance makes Vzz more positive, but uneven p orbitals, which aren't counted, often outweigh it.", "The isomer shift is against Ir metal, from the density at the nucleus by a straight line that is fitted to the measured shifts of 7 sites. So few sites make the known error itself unsure, and five of them are complex ions, which we calculated in salts of our own choice."]}, "run_times": {"this_property": ["r²SCAN single point with electric field gradients (11 atoms, 10×10×10 k-mesh): 82 s on 4 vCPUs (Intel Xeon).", "r²SCAN single point with electric field gradients on a coarser k-mesh as a check (11 atoms, 432 k-points): 30 s on 4 vCPUs (Intel Xeon).", "r²SCAN single point (11 atoms, 432 k-points): 52 s on 4 vCPUs (AMD EPYC).", "Together these used 11 vCPU-minutes."]}}